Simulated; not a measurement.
{"formula": "Na2CdGe2Se6", "space_group": "Cc", "property": "the band gap in LAK, TASK, mTASK or HLE17, semilocal stand-ins for a hybrid", "method": {"name": "a meta-GGA made for gaps, starting from the crystal as relaxed in r²SCAN+rVV10", "program": "VASP 6.6.1", "settings": {"functional": "mTASK"}, "run_in": "mTASK", "in_general": "Each meta-GGA is self-consistent on the ground state's structure and magnetic order, without spin–orbit coupling. Against measured gaps, our mean signed errors for s–p semiconductors and for insulators over 4.5 eV were: TASK +0.1 and −0.5 eV, mTASK +0.4 and +0.5, LAK −0.2 and −2.4, HLE17 −0.3 and −1.7, and r²SCAN −0.6 and −2.5. All were low for oxides with empty d shells, and TASK averaged −0.7 in oxides and fluorides. VASP gives the levels, and our own scripts find the band edges. Any check in GPAW calls Libxc through a wrapper of our own for LAK and HLE17, and makes some of its PAW files afresh."}, "values": {"band_gap_in_mTASK_in_eV": 2.7, "excess_of_the_least_direct_gap_over_the_band_gap_in_mTASK_in_eV": 0}, "structure": {"cell": {"a": 7.542, "b": 13.22, "c": 12.11, "beta": 98.49}, "sites": [["Na", "4a", 0, 0.0042, 0], ["Na", "4a", 0.1095, 0.3009, 0.633], ["Cd", "4a", 0.1692, 0.2515, 0.2906], ["Ge", "4a", 0.0483, 0.3599, 0.0106], ["Ge", "4a", 0.3589, 0.0228, 0.7623], ["Se", "4a", 0.0892, 0.0581, 0.2732], ["Se", "4a", 0.1279, 0.4333, 0.8438], ["Se", "4a", 0.3158, 0.3449, 0.1322], ["Se", "4a", 0.3433, 0.1884, 0.8182], ["Se", "4a", 0.3755, 0.2865, 0.4835], ["Se", "4a", 0.3898, 0.0034, 0.0697]], "relaxed_in": "r²SCAN+rVV10", "starting_structure": "a measured one from the Crystallography Open Database"}, "notes_on_the_results": {"notes": ["Band gap in mTASK, by VASP, on the structure that r²SCAN+rVV10 gave: 2.70 eV, direct, at Γ.", "Band gap in r²SCAN+rVV10 itself, by our DFT code in the ground state: 1.91 eV, direct, at Γ."]}, "run_times": {"this_calculation": ["VASP, mTASK ground state and band-edge search (22 atoms, 18 k-points): 18 min on 16 vCPUs (AMD EPYC)."]}}